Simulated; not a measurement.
{"formula": "TiCoSb", "space_group": "F-43m", "property": "self-trapping of a carrier as a small polaron", "of": {"carrier": "hole"}, "method": {"name": "r²SCAN supercell at one k-point, searched from several distortions in PBEsol, with the carrier's self-interaction avoided by taking its energy from an orbital of the distorted, neutral cell and its forces from a run with a twentieth of it", "program": "VASP 6.6.1, with our DFT code for the permittivities", "known_error": "In 34 cases in oxides and halides, of which only three were free holes, it agreed with measurement on whether a carrier traps itself."}, "notes": ["The values leave out spin–orbit coupling.", "The remaining notes are on the crystal's structure and ground state.", "The gap in r²SCAN is typically 20 to 30% too narrow, by our tests."], "values": {"trapping_energy_eV": 0.0}, "structure": {"cell": {"a": 5.853}, "sites": [["Ti", "4a", 0, 0, 0], ["Co", "4c", 0.25, 0.25, 0.25], ["Sb", "4b", 0.5, 0.5, 0.5]], "relaxed_in": "r²SCAN", "starting_structure": "a calculated one from the Materials Project"}, "ground_state": {"method": "r²SCAN", "program": "our DFT code", "energy_above_hull_meV_per_atom": 0, "magnetic_order": "none"}, "notes_on_the_results": {"notes": ["The supercell has 48 atoms, and its images lie 10.1 Å apart. In that cell, at one mean-value k-point, away from Γ, VASP relaxed three starting distortions with PBEsol, in which none bound the hole, and then the likeliest of them with r²SCAN. In r²SCAN, at that k-point, the undistorted cell's highest filled orbital is 58% on Co, 34% on Ti and 8% on Sb, counting only what lies within spheres about the atoms.", "No self-trapped hole was found. From the likeliest starting structure it spread too far to count as localised in both functionals, even when the forces that it exerts on the atoms were artificially increased. So the trapping energy is given as 0. A large polaron, wider than the cell, isn't ruled out.", "A starting distortion around a single atom was calculated for Co, Ti and Sb. Co is kept low-spin, though a hole may really make it high-spin."]}, "run_times": {"this_property": ["Our DFT code, r²SCAN single point (3 atoms, 6×6×6 k-mesh): 4 s on 4 vCPUs (Intel Xeon 6975P-C).", "Our DFT code, r²SCAN DFPT Γ-point phonons, permittivity and Born charges with their ground state (3 atoms, 7×7×7 k-mesh, further k-points of its own for the field's response): 8 s on 4 vCPUs (AMD EPYC)."]}}